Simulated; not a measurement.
{"formula": "C9H11Br2NO2", "space_group": "P-1", "property": "Bader charges", "method": {"name": "r²SCAN+rVV10, with Bader's analysis of the density", "program": "our DFT code", "known_error": "In our tests on over 100 crystals, our DFT code's and VASP's mean charges of an element differed by 0.01 e in the median, and by about 0.3 e at most, in perchlorates, where our DFT code's match a calculation with all the electrons."}, "notes": ["Sites are numbered by element in the order of the structure's list, and are given only where an element's atoms differ by 0.05 e or more.", "A Bader charge is not an oxidation state: in a salt it's usually smaller, and in an alloy it also counts how the atoms share the space.", "Our own script averages the atoms' charges, and gives any maximum of the density on a bond between two like atoms of a non-metal or metalloid to those atoms.", "The remaining notes are on the crystal's structure and ground state.", "In a crystal of molecules, the gap in r²SCAN+rVV10 was typically 35 to 45% narrower than by G₀W₀ in our tests."], "values": {"mean_charges_e": {"C": 0.28, "H": 0.1, "O": -1.19, "N": -1.03, "Br": -0.1}, "charges_of_unlike_sites_e": {"C1": -0.03, "C2": -0.07, "C3": 0.93, "C4": 1.06, "C5": 0.3, "C6": 0.02, "C7": 0.28, "C8": 0.01, "C9": 0.01, "H1": 0.08, "H2": 0.04, "H3": 0.08, "H4": 0.62, "H5": 0.04, "H6": 0.09, "H7": 0.02, "H8": 0.04, "H9": 0.04, "H10": 0.04, "H11": 0.02, "Br1": -0.13, "Br2": -0.06}, "mean_basin_volumes_Å3": {"C": 7.2, "H": 5.7, "O": 17.2, "N": 9.8, "Br": 32.8}}, "structure": {"cell": {"a": 6.419, "b": 8.151, "c": 10.263, "alpha": 100.39, "beta": 96.89, "gamma": 112.48}, "sites": [["C", "2i", -0.0025, 0.2586, 0.2666], ["C", "2i", 0.0373, 0.1708, 0.6833], ["C", "2i", 0.0642, 0.0986, 0.2151], ["C", "2i", 0.1405, 0.0209, 0.3338], ["C", "2i", 0.1794, 0.2245, 0.8266], ["C", "2i", 0.2331, 0.8344, 0.6974], ["C", "2i", 0.3509, 0.0067, 0.8144], ["C", "2i", 0.4376, 0.3276, 0.8427], ["C", "2i", 0.5118, 0.1796, 0.7791], ["H", "2i", 0.0437, 0.7382, 0.338], ["H", "2i", 0.1092, 0.2946, 0.8975], ["H", "2i", 0.1441, 0.1651, 0.6081], ["H", "2i", 0.1851, 0.0987, 0.0452], ["H", "2i", 0.2064, 0.8708, 0.6009], ["H", "2i", 0.3303, 0.7506, 0.6874], ["H", "2i", 0.3082, 0.7867, 0.1796], ["H", "2i", 0.4397, 0.9762, 0.8978], ["H", "2i", 0.4834, 0.4439, 0.7967], ["H", "2i", 0.4912, 0.1609, 0.6695], ["H", "2i", 0.5165, 0.3789, 0.9506], ["O", "2i", 0.2424, 0.1358, 0.1454], ["O", "2i", 0.316, 0.1011, 0.4185], ["N", "2i", 0.1566, 0.0485, 0.861], ["Br", "2i", 0.0538, 0.6336, 0.887], ["Br", "2i", 0.2303, 0.4552, 0.4102]], "relaxed_in": "r²SCAN+rVV10", "starting_structure": "a measured one from the Crystallography Open Database"}, "ground_state": {"method": "r²SCAN+rVV10", "program": "our DFT code", "energy_above_hull_meV_per_atom": 268, "magnetic_order": "none"}, "run_times": {"this_property": ["Our DFT code, r²SCAN+rVV10 single point with Bader charges (50 atoms, 96 k-points): 28 s on 16 vCPUs (AMD EPYC)."]}}